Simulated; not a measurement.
{"subject": "A step of wet etching: the Si–H bond of Si(SiH₃)₃–H, attacked in water by H₂O₂, as an oxidant, with 1 further water molecule", "context": "The cluster is a free molecule that stands for one site of silicon, with no lattice to hold it. The etchant is met in peroxide baths. Clusters and etchants are crossed systematically, so this needn't be a workable etch, and one step's rate isn't a film's etch rate.", "cluster_smiles": "[SiH3][Si:1]([SiH3])([SiH3])[H:2]", "etchant_smiles": "[OH:3][OH:4]", "numbered_atoms": "1 is the centre, 2 leaves it, and 3 or an atom like it attacks, and parts from 4. Protons on N, O, S and halogens are free to move, so the names are of the starting forms.", "total_charge": 0, "method": {"search": "A learned potential (OrbMol-v2), with a correction for the solvent that we fitted to DFT, searched at random for the complexes, intermediates and saddles, with protons passing directly or by way of the other molecules. It kept only paths on which the named etchant breaks the named bond, though a water may bind the centre too, and which leave the cluster's other bonds whole. So an attack by another of the molecules, on another bond or on a capping group may be faster. Most of that search ran on a quicker network that we taught to copy the potential, which then refined the lowest. A further search sought only a 1,2-shift, in which the oxidant's O binds one end of the bond, and the other end moves on to it as the oxidant splits. All structures are closed shells, so no path by way of radicals, or of the solid's own electrons and holes, was searched.", "structures_and_vibrations": "B3LYP-D4 in PySCF, in a C-PCM continuum of water with SMD's radii (but at least 2 Å for metals), then converged the lowest candidates, followed each saddle downhill to both its ends by relaxations in short steps, and gave the vibrations, by differences of its forces. Its basis is def2-SVP on H to F, and def2-TZVP on heavier atoms without the main groups' f functions, with diffuse functions on N, chalcogens and halogens. Every structure, vibration and energy here is from DFT or beyond. ", "energies": "Final energies are single points by PySCF, in the def2-TZVPD basis with density fitting, in SMD's continuum of water at 25 °C, with SMD18's radii for Br and I and at least 2 Å for each metal. Elements past Kr have def2's scalar-relativistic core potentials, and there is no other relativity, no spin–orbit coupling and no counterpoise correction. The second continuum is C-PCM, with 1.2 times the van der Waals radii (1.32 Å for H, and at least 2.4 Å for metals) and no surface tensions. The values in a vacuum are on the same structures. There most ions with two or more negative charges don't bind their last electrons, which only the basis holds in. CCSD(T) is a composite estimate of its basis limit in a vacuum, with ωB97M-V's solvation energy added: Hartree–Fock in quadruple zeta, MP2's correlation extrapolated from triple and quadruple zeta (both by PySCF), and Psi4's DLPNO-CCSD(T) less its local MP2 in triple zeta, with its normal cut-offs, but for a tight one on pairs and looser ones on triples. The bases are jun-cc-pV(n+d)Z for H, B to F and Al to Cl, cc-pwCVnZ for the d block, and aug-cc-pwCVnZ less its highest diffuse shell for the heavier p block, with core potentials from Cu on. The d block's outer cores and the heavier p block's d shells are correlated, and other cores are frozen. On 14 small reactions of ours, the local approximation was 0.014 eV (0.6% of their mean size) from canonical CCSD(T) on average, and at most 0.04 eV (3%), and bound every complex a little too weakly.", "charges_and_bond_orders": "Charges, Wiberg's bond orders (both in intrinsic atomic orbitals) and frontier levels are ωB97M-V's in SMD. Atoms are numbered by their lines in that point's own structure, and angles are in degrees.", "free_energies": "A free energy adds to each method's energy the zero-point and thermal terms of a rigid rotor and harmonic oscillator, with Grimme's free-rotor entropy for soft modes, at 1 mol/L. Each state is the lowest arrangement that was found for it, with no symmetry number or entropy of conformers, so values are for one bond. Changes of conformer and of hydrogen bonds, the moves of protons away from an intermediate's centre or within the reactants' and products' complexes, and a metal's uptake of water are all taken to be fast.", "barriers_and_rates": "The barrier is the largest rise in free energy along the path, from the separate reactants, their complex, or any intermediate that is reached before that rise's top. B3LYP-D4, with estimated thermal terms, judges which minima off the path are so reached. But where such a minimum seemed deep enough to raise the barrier, and its way in lay within about 30 kJ/mol of that top, ωB97M-V at 25 °C settles it for all methods. Every method's barrier is along the path that is lowest by ωB97M-V, which needn't be its own lowest. Rates are Eyring's, with no tunnelling or recrossing. The continuum is that of pure water at 25 °C at every temperature, which is a rough stand-in for a hot or concentrated bath, and its own entropy is counted in the energy. Bringing molecules together costs a gas's entropy here, so a barrier from the separate reactants probably grows too fast with temperature, by roughly 15 kJ/mol in 100 K, and these rates give no reliable activation energy."}, "known_errors": "These calculations missed their check against measurements, in every method. On 31 measured rates of molecules in water, ωB97M-V's barriers are 13 kJ/mol (17%) off on average, which is over a hundredfold in rate. It orders 49 of 53 clearly different pairs of molecules' rates rightly, but its differences are about as far off as the measured ones are large. Against 19 etch rates of Si, Ge and their compounds, each taken as one site's barrier, it's 27 kJ/mol (30%) off, and orders only 16 of 21 clear pairs rightly, so it doesn't predict selectivities. Its 22 activation energies are 30 kJ/mol (51%) too low on average. No molecule tested an oxidation, fluoride's attack on Si, or any bond of Si or Ge but Si–O, and nothing tested HfO₂, ZrO₂, a low-k film or any III–V compound but AlN. For Si–Si and Si–H bonds, ωB97M-V's barriers are 4 kJ/mol (5%) off on average against five etch rates of silicon, in baths with no oxidant. In our oxidations by peroxides, ωB97M-V is on average 14 kJ/mol (about 12% of the barrier) above CCSD(T) at 100 highest saddles whose O–O is over 1.7 Å, by up to 49, but on average level with it at 292 shorter ones. So a barrier with a long O–O is probably too high, and its choice between two mechanisms with unlike O–O lengths is unreliable. The products' complex is the lowest oxidised form that was found, which may lie further steps beyond the last saddle. In our own tests, three new searches in place of the one, with an earlier and less thorough way of following them up, moved 102 barriers by 4 kJ/mol (6%) on average, 13 of them by over 10, and by at most 26. Converging and vibrating the structures again in a triple-zeta basis on every atom moved 21 smaller cases' barriers by 1.2 kJ/mol (1.4%) on average, and by at most 4. The forces leave out the grid's response. Adding it, on a finer grid, moved 34 structures' free energies by 0.3 kJ/mol on average (0.4% of a typical barrier), and by at most 3.", "separate_reactants": {"about": "The zero of every level is the cluster alone at 1 mol/L, and the etchant together with its waters at 1 mol/L, each in the continuum.", "cluster": {"centre": "Si2", "centre's_charge": -0.0, "centre's_neighbours": [{"atoms": "Si2–H8", "group": "H, which leaves", "length_ang": 1.491, "bond_order": 0.96, "charge": -0.09}, {"atoms": "Si2–Si1", "group": "SiH₃", "length_ang": 2.346, "bond_order": 1.0, "charge": 0.41, "angle_from_the_leaving_atom": 109}, {"atoms": "Si2–Si3", "group": "SiH₃", "length_ang": 2.346, "bond_order": 1.0, "charge": 0.41, "angle_from_the_leaving_atom": 109}, {"atoms": "Si2–Si4", "group": "SiH₃", "length_ang": 2.346, "bond_order": 1.0, "charge": 0.41, "angle_from_the_leaving_atom": 109}], "highest_filled_eV": -9.767, "lowest_empty_eV": 1.078}, "etchant_with_its_waters": {"molecules": "H₂O₂ + H₂O", "highest_filled_eV": -10.835}}, "mechanism": "oxidation in several steps", "lowest_path_found": [{"point": "the reactants' complex", "molecules": "Si₄H₁₀ + H₂O₂ + H₂O", "free_energy_at_25_C_kJ_per_mol": {"ωB97M-V": 28.4, "PBE0-D3(BJ)": 27.9, "r²SCAN-D4": 28.1, "LC-ωPBE-D3(BJ)": 28.4, "CCSD(T)": 30.8, "ωB97M-V in C-PCM": 35.0}, "energy_without_thermal_terms_by_ωB97M-V_kJ_per_mol": -18.7, "centre": "Si2", "centre's_charge": -0.0, "centre's_neighbours": [{"atoms": "Si2–H5", "group": "H, which leaves", "length_ang": 1.492, "bond_order": 0.96, "charge": -0.09}, {"atoms": "Si2–Si1", "group": "SiH₃", "length_ang": 2.348, "bond_order": 1.0, "charge": 0.41, "angle_from_the_leaving_atom": 108}, {"atoms": "Si2–Si3", "group": "SiH₃", "length_ang": 2.347, "bond_order": 1.0, "charge": 0.41, "angle_from_the_leaving_atom": 108}, {"atoms": "Si2–Si4", "group": "SiH₃", "length_ang": 2.347, "bond_order": 1.0, "charge": 0.41, "angle_from_the_leaving_atom": 109}]}, {"point": "saddle 1", "what": "Between the two ends of its descents, Si2–O7 forms.", "unstable_mode_per_cm": "78i", "that_mode_mostly_changes": ["Si2–O7"], "free_energy_at_25_C_kJ_per_mol": {"ωB97M-V": 141.4, "PBE0-D3(BJ)": 146.2, "r²SCAN-D4": 138.0, "LC-ωPBE-D3(BJ)": 152.6, "CCSD(T)": 154.9, "ωB97M-V in C-PCM": 153.4}, "energy_without_thermal_terms_by_ωB97M-V_kJ_per_mol": 92.4, "centre": "Si2", "centre's_charge": 0.11, "centre's_neighbours": [{"atoms": "Si2–H5", "group": "H, which leaves", "length_ang": 1.539, "bond_order": 0.83, "charge": -0.21}, {"atoms": "Si2–Si1", "group": "SiH₃", "length_ang": 2.339, "bond_order": 0.99, "charge": 0.41, "angle_from_the_leaving_atom": 95}, {"atoms": "Si2–Si3", "group": "SiH₃", "length_ang": 2.339, "bond_order": 0.99, "charge": 0.41, "angle_from_the_leaving_atom": 95}, {"atoms": "Si2–Si4", "group": "SiH₃", "length_ang": 2.345, "bond_order": 0.98, "charge": 0.41, "angle_from_the_leaving_atom": 95}, {"atoms": "Si2–O7", "group": "O(O)", "length_ang": 2.314, "bond_order": 0.15, "charge": -0.61, "hydrogen_bonds_accepted": 0, "angle_from_the_leaving_atom": 174}], "other_imaginary_modes_counted_as_real_per_cm": ["81i", "35i"]}, {"point": "intermediate 1", "what": "an adduct", "molecules": "Si₄H₁₂O₂ + H₂O", "free_energy_at_25_C_kJ_per_mol": {"ωB97M-V": 137.6, "PBE0-D3(BJ)": 138.8, "r²SCAN-D4": 127.3, "LC-ωPBE-D3(BJ)": 149.4, "CCSD(T)": 151.5, "ωB97M-V in C-PCM": 149.1}, "energy_without_thermal_terms_by_ωB97M-V_kJ_per_mol": 89.0, "centre": "Si2", "centre's_charge": 0.2, "centre's_neighbours": [{"atoms": "Si2–H5", "group": "H, which leaves", "length_ang": 1.568, "bond_order": 0.75, "charge": -0.26}, {"atoms": "Si2–Si1", "group": "SiH₃", "length_ang": 2.342, "bond_order": 0.97, "charge": 0.38, "angle_from_the_leaving_atom": 90}, {"atoms": "Si2–Si3", "group": "SiH₃", "length_ang": 2.342, "bond_order": 0.97, "charge": 0.38, "angle_from_the_leaving_atom": 91}, {"atoms": "Si2–Si4", "group": "SiH₃", "length_ang": 2.358, "bond_order": 0.94, "charge": 0.38, "angle_from_the_leaving_atom": 89}, {"atoms": "Si2–O7", "group": "O(O)", "length_ang": 2.014, "bond_order": 0.28, "charge": -0.57, "hydrogen_bonds_accepted": 0, "angle_from_the_leaving_atom": 171}]}, {"point": "saddle 2", "what": "Between the two ends of its descents, H5–O6 forms, Si2–H5 breaks and O6–O7 breaks.", "unstable_mode_per_cm": "473i", "that_mode_mostly_changes": ["H5–O6", "O6–O7"], "free_energy_at_25_C_kJ_per_mol": {"ωB97M-V": 157.7, "PBE0-D3(BJ)": 149.0, "r²SCAN-D4": 125.6, "LC-ωPBE-D3(BJ)": 177.8, "CCSD(T)": 165.5, "ωB97M-V in C-PCM": 164.5}, "energy_without_thermal_terms_by_ωB97M-V_kJ_per_mol": 111.5, "centre": "Si2", "centre's_charge": 0.32, "centre's_neighbours": [{"atoms": "Si2–H5", "group": "H, which leaves", "length_ang": 1.536, "bond_order": 0.75, "charge": -0.12}, {"atoms": "Si2–Si1", "group": "SiH₃", "length_ang": 2.428, "bond_order": 0.84, "charge": 0.25, "angle_from_the_leaving_atom": 91}, {"atoms": "Si2–Si3", "group": "SiH₃", "length_ang": 2.347, "bond_order": 0.96, "charge": 0.35, "angle_from_the_leaving_atom": 122}, {"atoms": "Si2–Si4", "group": "SiH₃", "length_ang": 2.347, "bond_order": 0.96, "charge": 0.35, "angle_from_the_leaving_atom": 123}, {"atoms": "Si2–O6", "group": "O(O)", "length_ang": 1.902, "bond_order": 0.36, "charge": -0.55, "hydrogen_bonds_accepted": 0, "angle_from_the_leaving_atom": 65}], "other_changing_bonds": [{"atoms": "H5–O6", "length_ang": 1.867, "bond_order": 0.13}, {"atoms": "O6–O7", "length_ang": 1.61, "bond_order": 0.78}]}, {"point": "the products' complex", "molecules": "Si₄H₁₀O + 2 H₂O", "free_energy_at_25_C_kJ_per_mol": {"ωB97M-V": -378.8, "PBE0-D3(BJ)": -377.2, "r²SCAN-D4": -378.1, "LC-ωPBE-D3(BJ)": -378.8, "CCSD(T)": -386.6, "ωB97M-V in C-PCM": -374.1}, "energy_without_thermal_terms_by_ωB97M-V_kJ_per_mol": -431.9, "centre": "Si2", "centre's_charge": 0.53, "centre's_neighbours": [{"atoms": "Si2–H5", "group": "H(O), which leaves", "length_ang": 2.305, "bond_order": 0, "charge": 0.38}, {"atoms": "Si2–Si1", "group": "SiH₃", "length_ang": 2.349, "bond_order": 0.97, "charge": 0.38}, {"atoms": "Si2–Si3", "group": "SiH₃", "length_ang": 2.357, "bond_order": 0.95, "charge": 0.35}, {"atoms": "Si2–Si4", "group": "SiH₃", "length_ang": 2.357, "bond_order": 0.95, "charge": 0.35}, {"atoms": "Si2–O7", "group": "OH", "length_ang": 1.665, "bond_order": 0.77, "charge": -0.93, "hydrogen_bonds_accepted": 0}]}], "barrier": {"at_25_C_kJ_per_mol": {"ωB97M-V": 157.7, "PBE0-D3(BJ)": 149.0, "r²SCAN-D4": 138.0, "LC-ωPBE-D3(BJ)": 177.8, "CCSD(T)": 165.5, "ωB97M-V in C-PCM": 164.5}, "range_over_the_methods_kJ_per_mol": 39.8, "that_range_as_percent_of_ωB97M-V's_barrier": 25, "by_ωB97M-V_it_runs": "from the separate reactants to saddle 2", "its_parts_by_ωB97M-V_kJ_per_mol": {"energy_in_a_vacuum": 136.9, "the_continuum": -25.4, "zero_point_energy": -1.9, "thermal_enthalpy": -0.1, "minus_T_times_entropy": 48.2}, "the_same_rise_by_the_structures'_B3LYP-D4_kJ_per_mol": 155.5}, "rates": [{"celsius": 25, "barrier_by_ωB97M-V_kJ_per_mol": 157.7, "log10_of_the_rate_per_second_with_1_mol_per_L_of_etchant": {"ωB97M-V": -14.8, "PBE0-D3(BJ)": -13.3, "r²SCAN-D4": -11.4, "LC-ωPBE-D3(BJ)": -18.4, "CCSD(T)": -16.2, "ωB97M-V in C-PCM": -16.0}, "log10_of_the_dilute_rate_constant_from_the_separate_reactants_by_ωB97M-V_L_per_mol_s": -14.8}, {"celsius": 80, "barrier_by_ωB97M-V_kJ_per_mol": 166.9, "log10_of_the_rate_per_second_with_1_mol_per_L_of_etchant": {"ωB97M-V": -11.8, "PBE0-D3(BJ)": -10.5, "r²SCAN-D4": -8.9, "LC-ωPBE-D3(BJ)": -14.8, "CCSD(T)": -13.0, "ωB97M-V in C-PCM": -12.8}}], "another_path": {"mechanism": "oxidation in one step", "points": ["the reactants' complex", {"point": "saddle 3", "what": "Between the two ends of its descents, Si2–O7 forms, H5–O7 forms, Si2–H5 breaks, O6–O7 breaks, H19 moves from O7 to O8 and H20 moves from O8 to O6.", "unstable_mode_per_cm": "798i", "that_mode_mostly_changes": ["H5–O7", "Si2–H5"], "free_energy_at_25_C_kJ_per_mol": {"ωB97M-V": 184.5, "PBE0-D3(BJ)": 142.6, "r²SCAN-D4": 100.1, "LC-ωPBE-D3(BJ)": 210.0, "CCSD(T)": 137.8, "ωB97M-V in C-PCM": 192.7}, "energy_without_thermal_terms_by_ωB97M-V_kJ_per_mol": 154.0, "centre": "Si2", "centre's_charge": 0.03, "centre's_neighbours": [{"atoms": "Si2–H5", "group": "H, which leaves", "length_ang": 1.669, "bond_order": 0.5, "charge": 0.08}, {"atoms": "Si2–Si1", "group": "SiH₃", "length_ang": 2.346, "bond_order": 0.99, "charge": 0.44, "angle_from_the_leaving_atom": 105}, {"atoms": "Si2–Si3", "group": "SiH₃", "length_ang": 2.346, "bond_order": 0.99, "charge": 0.44, "angle_from_the_leaving_atom": 104}, {"atoms": "Si2–Si4", "group": "SiH₃", "length_ang": 2.348, "bond_order": 0.98, "charge": 0.45, "angle_from_the_leaving_atom": 101}, {"atoms": "Si2–O7", "group": "OH(O)", "length_ang": 2.868, "bond_order": 0.14, "charge": -0.5, "hydrogen_bonds_accepted": 0, "angle_from_the_leaving_atom": 7}], "other_changing_bonds": [{"atoms": "H5–O7", "length_ang": 1.233, "bond_order": 0.41}, {"atoms": "O6–O7", "length_ang": 1.858, "bond_order": 0.54}]}, "the products' complex"], "barrier_at_25_C_kJ_per_mol": {"ωB97M-V": 184.5, "PBE0-D3(BJ)": 142.6, "r²SCAN-D4": 100.1, "LC-ωPBE-D3(BJ)": 210.0, "CCSD(T)": 137.8, "ωB97M-V in C-PCM": 192.7}}, "net_reaction": {"about": "That bond's reaction with the neutral reagent, between separate molecules in the continuum with no explicit water, each at 1 mol/L but for water, which is pure. The path's own products may differ from these, as by taking up water. Against eight measured equilibria, ωB97M-V's net reactions are 28 kJ/mol (109%) too favourable for the four in which HF replaces a borate's OH, and 6 (47%) off on average for the rest.", "smiles": "OO + [SiH3][SiH]([SiH3])[SiH3] >> O + O[Si]([SiH3])([SiH3])[SiH3]", "free_energy_at_25_C_kJ_per_mol": {"ωB97M-V": -391.8, "PBE0-D3(BJ)": -385.7, "r²SCAN-D4": -387.7, "LC-ωPBE-D3(BJ)": -392.3, "CCSD(T)": -401.8, "ωB97M-V in C-PCM": -389.2}, "energy_without_thermal_terms_by_ωB97M-V_kJ_per_mol": -408.0}, "starts_in_the_search": 13568, "doubts": ["Some of these results are doubtful; see the notes after them."], "series": ["Si–H, with H or SiH₃ on the centre, in which what changes is the number of SiH₃ groups on the centre", "Si–H, with OH or SiH₃ on the centre, in which what changes is the number of SiH₃ groups on the centre", "Si–H, with F or SiH₃ on the centre, in which what changes is the number of SiH₃ groups on the centre", "Si–H, with SiH₃ or GeH₃ on the centre, in which what changes is the number of GeH₃ groups on the centre", "M–H with three M′H₃ groups, in which what changes is the elements M and M′", "Si–H, with SiH₃ or OSiH₃ on the centre, in which what changes is the number of OSiH₃ groups on the centre", "Si(SiH₃)₃–H with each etchant"], "structures_ang": {"the separate cluster": ["Si -0.854 -2.035 -0.219", "Si -0.554 0.232 0.304", "Si -0.176 1.452 -1.663", "Si 1.281 0.477 1.745", "H 0.366 -2.557 -0.890", "H -1.093 -2.835 1.012", "H -2.010 -2.222 -1.136", "H -1.780 0.748 0.977", "H 1.048 0.942 -2.337", "H 0.017 2.896 -1.365", "H -1.322 1.314 -2.602", "H 1.491 1.907 2.096", "H 1.077 -0.292 3.001", "H 2.510 -0.028 1.078"], "the reactants' complex": ["Si -0.163 1.183 1.757", "Si 0.287 1.624 -0.505", "Si -1.194 0.550 -1.974", "Si 2.490 0.990 -1.007", "H 0.156 3.096 -0.717", "O -2.292 -2.285 1.924", "O -2.052 -1.734 0.615", "O 0.511 -2.483 0.213", "H -1.618 1.268 2.050", "H 0.543 2.182 2.603", "H 0.320 -0.168 2.138", "H -2.608 0.802 -1.592", "H -0.954 -0.916 -1.984", "H -0.983 1.064 -3.354", "H 3.456 1.618 -0.065", "H 2.856 1.390 -2.392", "H 2.620 -0.487 -0.896", "H -2.164 -1.516 2.510", "H 1.067 -2.035 0.870", "H -1.105 -1.998 0.446", "H 0.829 -2.144 -0.639"], "saddle 1": ["Si 0.399 0.401 2.668", "Si 1.082 0.641 0.444", "Si 1.600 -1.252 -0.828", "Si 0.674 2.666 -0.667", "H 2.545 0.975 0.789", "O -1.653 -0.953 0.295", "O -1.128 0.341 -0.174", "O -2.439 -2.155 -1.728", "H -1.037 0.072 2.873", "H 0.670 1.670 3.403", "H 1.201 -0.661 3.342", "H 2.341 -0.828 -2.051", "H 0.445 -2.071 -1.281", "H 2.513 -2.152 -0.067", "H 1.658 2.817 -1.778", "H 0.909 3.797 0.275", "H -0.681 2.850 -1.250", "H -2.017 -1.462 -0.572", "H -3.007 -1.597 -2.286", "H -1.660 -2.359 -2.275", "H -2.417 -0.742 0.867"], "intermediate 1": ["Si 0.659 0.137 2.094", "Si 1.028 0.374 -0.207", "Si 1.827 -1.472 -1.406", "Si 0.595 2.428 -1.282", "H 2.495 0.853 0.070", "O -1.382 -1.307 -0.269", "O -0.893 0.023 -0.703", "O -3.298 -0.873 1.191", "H -0.677 -0.381 2.507", "H 0.829 1.458 2.767", "H 1.680 -0.772 2.691", "H 2.643 -1.005 -2.565", "H 0.795 -2.397 -1.956", "H 2.738 -2.293 -0.556", "H 1.564 2.579 -2.406", "H 0.886 3.529 -0.318", "H -0.759 2.692 -1.843", "H -1.678 -1.750 -1.089", "H -3.843 -0.137 0.862", "H -2.949 -0.575 2.050", "H -2.260 -1.112 0.365"], "saddle 2": ["Si 1.678 0.427 -2.619", "Si 0.741 0.203 -0.390", "Si -1.218 -0.900 -1.063", "Si 0.438 2.501 -0.023", "H 1.989 -0.555 0.084", "O 0.717 -0.339 1.433", "O -0.548 -0.009 2.374", "O -1.563 -2.279 2.768", "H 0.820 1.174 -3.592", "H 2.995 1.140 -2.617", "H 1.954 -0.896 -3.264", "H -0.908 -2.287 -1.515", "H -1.837 -0.191 -2.218", "H -2.254 -1.014 0.003", "H -0.273 3.115 -1.180", "H -0.336 2.829 1.207", "H 1.755 3.189 0.094", "H -0.952 -0.956 2.564", "H -0.120 0.299 3.196", "H -0.901 -2.988 2.721", "H -2.178 -2.460 2.036"], "the products' complex": ["Si 2.083 -2.262 1.275", "Si 0.606 -0.604 0.508", "Si 1.874 1.216 -0.289", "Si -0.644 -1.486 -1.285", "H -1.160 0.392 1.603", "O -2.495 1.351 1.266", "O -0.362 -0.175 1.794", "O -2.055 2.482 -1.203", "H 2.998 -2.654 0.170", "H 2.904 -1.764 2.412", "H 1.346 -3.473 1.729", "H 2.765 1.757 0.774", "H 2.721 0.778 -1.431", "H 0.999 2.325 -0.759", "H -1.499 -2.618 -0.834", "H 0.283 -1.986 -2.336", "H -1.529 -0.459 -1.901", "H -3.297 0.812 1.186", "H -2.010 1.757 -1.848", "H -2.368 1.756 0.372", "H -1.158 2.854 -1.201"], "saddle 3": ["Si -2.228 -0.924 0.357", "Si -0.038 -0.839 -0.480", "Si 1.607 -1.583 1.018", "Si 0.201 -1.599 -2.689", "H 0.283 0.788 -0.667", "O 0.750 3.812 -0.258", "O 0.463 1.985 -0.432", "O -0.230 1.951 2.180", "H -3.122 -0.109 -0.503", "H -2.694 -2.335 0.352", "H -2.258 -0.403 1.746", "H 1.458 -3.047 1.225", "H 2.957 -1.295 0.471", "H 1.434 -0.882 2.316", "H -0.790 -0.921 -3.561", "H 1.575 -1.308 -3.172", "H -0.034 -3.066 -2.721", "H 0.180 4.037 -1.012", "H 0.219 1.964 0.540", "H 0.250 2.646 2.658", "H 0.018 1.128 2.632"]}, "notes_on_the_results": {"doubts": ["For saddle 3: Its closed shell is unstable: letting the spins polarise lowers PBE0's energy by 0.05 eV in a small basis, but the energies are the closed shell's."]}, "run_times": ["search by a learned potential (OrbMol-v2) plus a model of solvation, 4 runs (7 to 21 atoms): 21 to 1,108 s each on 16 vCPUs (AMD EPYC, Intel Xeon).", "convergence of saddles, with the descents to their ends, by B3LYP-D4 in C-PCM water, in PySCF, 5 runs (21 atoms): 327 to 1,388 s each on 8 vCPUs (AMD EPYC, Intel Xeon).", "relaxation of the lowest candidates by B3LYP-D4 in C-PCM water, in PySCF, 3 runs (21 atoms): 251 to 402 s each on 8 vCPUs (AMD EPYC, Intel Xeon).", "search by a learned potential (OrbMol-v2) plus a model of solvation (21 atoms): 291 s on 32 vCPUs (AMD EPYC).", "vibrations by B3LYP-D4 in C-PCM water, in PySCF, 8 runs (14 to 21 atoms): 98 to 421 s each on 16 vCPUs (AMD EPYC).", "def2-TZVPD single points in PySCF, in four functionals in SMD water, and in ωB97M-V also in C-PCM and a vacuum, 11 runs (3 to 21 atoms): 18 to 522 s each on 4 vCPUs (AMD EPYC, Intel Xeon).", "relaxation of the lowest candidates by B3LYP-D4 in C-PCM water, in PySCF, 5 runs (3 to 15 atoms): 17 to 46 s each on 4 vCPUs (AMD EPYC).", "search by a learned potential (OrbMol-v2) plus a model of solvation, 3 runs (3 to 7 atoms): 10 to 306 s each on 4 vCPUs (AMD EPYC).", "vibrations by B3LYP-D4 in C-PCM water, in PySCF, 3 runs (3 to 7 atoms): 7 to 39 s each on 4 vCPUs (AMD EPYC)."]}